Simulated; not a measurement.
{"formula": "ErCuS2", "space_group": "Pnma", "property": "point defect", "of": {"defect": "Sm on Er's site"}, "method": {"name": "HSE06 supercell at one k-point, with the atoms held where r²SCAN left them after a search in PBEsol, and corrected for its size, with the 4f electrons of Sm held in the core, as many as Sm³⁺ has", "program": "VASP 6.6.1, with our DFT code for the band gap and the permittivities, and pydefect 0.10.1 for the correction", "known_error": "This sort of defect wasn't checked systematically, but donors' levels deeper than 0.1 eV were 0.3 eV from measured ones on average, and anion vacancies' 0.5 eV; any level at which the 4f shell of Sm gains or loses an electron is missing, and so is any charge that needs one."}, "notes": ["Charges from +2 to −4 were calculated, in a supercell of 64 atoms whose images lie 10.0 Å apart. There, at one mean-value k-point, away from Γ, VASP relaxed 26 defect structures with PBEsol, and then, with r²SCAN, the best at each charge that the defect held. A relaxation stops, often at its first step in the second functional, once it is predicted to gain under 4 meV more in the first or 8 meV in the second, and that gain is counted. One that runs out of steps may have up to 50 meV left. The size correction (after Kumagai and Oba) uses a static permittivity of 13.3 to 16.1 by axis.", "The 4f electrons of Sm are held in the core, so any band edge, level or trapping that they would bring is left out.", "An electron that might trap itself beside it wasn't sought. Only the nearest neighbours are listed, so longer bonds may be left out.", "The remaining notes are on the crystal's structure and ground state.", "Er is calculated as trivalent, with its 4f electrons held in the core, so their moment and levels are left out. Its PAW file is pslibrary's, regenerated with an added f projector that was set by agreement with VASP.", "r²SCAN puts Cu's and Ag's filled d levels too high, so such a compound's gap is typically 0.6 to 1.1 eV too narrow, and can close."], "caution": "Some of these results are doubtful; see the notes after them.", "structure": {"cell": {"a": 13.278, "b": 3.911, "c": 6.214}, "sites": [["Er", "4c", 0.1341, 0.25, 0.0003], ["Cu", "4c", 0.4556, 0.25, 0.1215], ["S", "4c", 0.2956, 0.25, 0.2595], ["S", "4c", 0.4603, 0.25, 0.744]], "relaxed_in": "r²SCAN", "starting_structure": "a measured one from the Crystallography Open Database"}, "values": {"host_band_gap_eV": 2.66, "stable_charges": [0], "transition_levels": []}, "ground_state": {"method": "r²SCAN", "program": "our DFT code", "energy_above_hull_meV_per_atom": 0, "magnetic_order_without_4f_moments": "none"}, "notes_on_the_results": {"notes": ["VASP then ran HSE06 on two of the defect's structures and on the perfect cell, with the atoms held. Those are the states that were stable in r²SCAN or might become so, and the hybrid hasn't tested any other charge. The valence-band top is the perfect cell's highest level, moved by r²SCAN's step from its k-point to the true top, and the gap of 2.7 eV is HSE06's by our DFT code. The 4f electrons of Er are held in the core, so any band edge, level or trapping that they would bring is left out.", "The defect is neutral at every Fermi level, with no level found in the gap. No positive state was found to be stable in the gap. No negative state was found to be stable in the gap (though the crossing (0/−1) lies only 0.28 eV inside the conduction band).", "Counting from the valence-band top, the study from r²SCAN's energies, in the same gap, has no level in the gap.", "At a charge of 0, it has 6 S at 2.71 to 2.86 Å and 2 Cu at 3.29 Å, where Er had 6 S at 2.63 to 2.77 Å and 2 Cu at 3.28 Å.", "HSE06 often makes so wide a gap too narrow, by a few tenths of an eV or, in the widest, by over 2 eV, so levels may lie further from one edge or both than is given, and one just inside the true gap may be missed."]}, "run_times": {"this_property": ["Our DFT code, r²SCAN single point (16 atoms, 30 k-points): 10 s on 4 vCPUs (AMD EPYC).", "Our DFT code, HSE06 single point with band energies (16 atoms, 30 k-points, bands at 4 k-points): 2.3 min on 16 vCPUs (AMD EPYC).", "Our DFT code, r²SCAN single point with band energies (16 atoms, 64 k-points, bands at 4 k-points): 19 s on 4 vCPUs (AMD EPYC).", "Our DFT code, r²SCAN DFPT Γ-point phonons, permittivity and Born charges with their ground state (16 atoms, 48 k-points, 384-point k-mesh for the field's response in a reduced basis): 8.5 min on 16 vCPUs (AMD EPYC).", "pydefect, finite-size charge corrections, 30 runs: 1 to 3 s each on 4 vCPUs, summing to 60 s.", "Its runs, timed or not, include those on the perfect crystal, and the semilocal search for the defect's structures."]}}